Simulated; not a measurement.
{"step": "NH3* → NH2* + H*", "face": "Al₃Ti(110)", "about": "Part of a network of reactions for the thermal atomic layer deposition of Al3Ti on itself. The slab was cut from the crystal at rev-vdW-DF2's lattice (a = 3.833, c = 8.610 Å), and is 8.1 Å thick, with its lowest 57% of atoms held and Al outermost. In rev-vdW-DF2 it had the lowest surface energy of 23 endings of 9 low-index faces that aren't polar, each in its smallest cell, at chemical potentials midway between those of the film's equilibria with its two neighbouring solids. In rev-vdW-DF2's tests of this slab with Cl, CO and an adatom, a finer k-mesh than the energies' moved an energy of adsorption by up to 0.03 eV (1.9%), a wider cell (where the site was the same) by 0.007 eV (0.5%), and more held layers by 0.07 eV (4.5%), where the percentages are of those energies' mean size.", "method": "Plane-wave PAW DFT in our DFT code. rev-vdW-DF2 made the structures and vibrations, from starts that learned potentials proposed, and r²SCAN+rVV10, optB88-vdW and RPBE are single points on those structures. optB88-vdW is close kin to rev-vdW-DF2, so their agreement shows little, and RPBE has no dispersion, so it binds large fragments too weakly. A star marks what is adsorbed. Each fragment is alone in its cell on a clean face, where a film that grows is crowded and rough. Energies are electronic, with no zero-point energy unless they say so. The slab is Al66Ti18, with its lowest 48 atoms held, in a cell of 1.40 nm² by 25 Å, with a dipole correction. Its k-mesh is 2×2 shifted for structures and 3×3 shifted for energies, which are extrapolated from a Gaussian smearing of 0.2 eV. Each energy had a search for lower electronic states. rev-vdW-DF2's also tested for a magnet, and the other methods have spin only where it found one. Wavenumbers are with the slab held still, so by the reduced mass the stretch of a bond to one of its atoms is too low, by up to about half where that atom is much the lighter. Reactants and products are each at their lowest found, and apart, from runs that aren't among those timed here. Free molecules and solids were relaxed in rev-vdW-DF2 too, in cells and meshes of their own, and each method has one cutoff for them and the slab. Atoms count as bonded within 1.22 times the sum of their covalent radii plus 0.1 Å, and hollows of different stacking aren't told apart.", "search": "The learned potential PET-MAD began 18 scans and 40 guesses with the bonds half made, and refined the lowest, which it also tried at 24 other places. Another learned potential climbed from 32 copies of the lowest tops. DFT tried 3 of the lowest paths, and a lower one may exist. Moves between sites and conformers are taken to be faster than the step. One calculator jumped between all these structures, which is the likely cause of any warning on its trajectory's energy.", "known_errors": ["Against 15 barriers of small molecules on Ru, Rh, Ir and NiAl, derived from measurements (three are those of functionals that match molecular beams, one of them RPBE), the mean absolute error was 0.41 eV (46% of the mean size) in rev-vdW-DF2, 0.50 (55%) in r²SCAN+rVV10, 0.35 (39%) in optB88-vdW and 0.16 (18%) in RPBE. On average rev-vdW-DF2 put the 7 from the gas 0.56 eV (77%) too low, the 5 splittings on the surface 0.29 eV (31%) too low and the 3 recombinations 0.28 eV (22%) too high. In rev-vdW-DF2, 29 differences between them of over 0.2 eV (0.87 on average) were 58% off, and 86% had the right sign. So rev-vdW-DF2 missed our pass mark (0.2 eV and 25%, with differences under 50% off and 85% right in sign). RPBE met it. Trends between faces are barely tested. No measured case had a halogen, a precursor or a large ligand, or was on Mo or a silicide.", "A random 162 steps were searched again on PET-MAD alone, about three times as hard and from another seed. In rev-vdW-DF2 its top was over 0.1 eV lower (about 14% of a typical barrier) in 24, and that much higher in 11. Only 10 of the lower ones were converged saddles that lead to the products, and those were at most 0.5 eV lower.", "As a test of the program alone, VASP made r²SCAN+rVV10 single points on the same structures for 1099 steps of smaller fragments without spin. Its barriers differed from our DFT code's by a mean 0.004 eV (0.6% of their mean size), and by at most 0.03."], "outcome": "The top is a saddle that was converged on DFT's forces, with a negative curvature along its mode. DFT relaxations from its two sides gave the structures before and after it. Those could stop at 0.05 eV/Å, so either may be a shelf and no true minimum.", "top_above_the_reactants_eV": {"rev-vdW-DF2": 1.16, "r²SCAN+rVV10": 1.28, "optB88-vdW": 1.16, "RPBE": 1.33, "range": "0.17 eV, 14% of their mean size (0.12 eV without RPBE)"}, "top_above_the_free_molecule_eV": {"rev-vdW-DF2": 0.33, "r²SCAN+rVV10": 0.36, "optB88-vdW": 0.34, "RPBE": 0.81, "range": "0.48 eV, 104% of their mean size (0.03 eV without RPBE)", "signs": "agree"}, "reaction_energy_eV": {"rev-vdW-DF2": -0.39, "r²SCAN+rVV10": -0.41, "optB88-vdW": -0.43, "RPBE": -0.16, "range": "0.27 eV, 78% of their mean size (0.04 eV without RPBE)", "signs": "agree"}, "rates": {"about": "By transition-state theory, at kT/h over the highest in free energy of the top and the two sides, with no tunnelling, diffusion or count of equivalent paths. Where two fragments meet, a constant is per site, and is to be multiplied by both coverages. The adsorbate's atoms vibrate harmonically on a rigid slab, with imaginary modes and those under 50 cm⁻¹ raised to that, which understates the entropy of what is loosely bound.", "°C": [200, 300, 400], "forward": {"rev-vdW-DF2_zero_point_change_to_the_top_eV": -0.24, "rev-vdW-DF2_prefactor_over_the_top_at_300_°C_per_s": "6.3e+11", "log10_rate_constant_per_s": {"rev-vdW-DF2": [2.0, 3.8, 5.0], "r²SCAN+rVV10": [0.7, 2.7, 4.1], "optB88-vdW": [2.0, 3.7, 5.0], "RPBE": [0.2, 2.3, 3.7], "range": [1.8, 1.5, 1.3], "range_without_RPBE": [1.3, 1.1, 0.9]}}, "backward": {"rev-vdW-DF2_zero_point_change_to_the_top_eV": -0.11, "rev-vdW-DF2_prefactor_over_the_top_at_300_°C_per_s": "2.5e+13", "log10_rate_constant_per_s": {"rev-vdW-DF2": [-2.0, 0.8, 2.8], "r²SCAN+rVV10": [-3.5, -0.5, 1.7], "optB88-vdW": [-2.5, 0.4, 2.4], "RPBE": [-1.4, 1.3, 3.2], "range": [2.1, 1.8, 1.5], "range_without_RPBE": [1.5, 1.3, 1.1]}}, "from_the_gas": {"about": "Of an ideal gas that is trapped at every collision, and then either leaves or takes this step, on 15 sites a nm².", "collisions_per_site_and_s_at_10_Pa": [20000.0, 18000.0, 16000.0], "log10_chance_per_collision": {"rev-vdW-DF2": [-5.0, -4.5, -4.2], "r²SCAN+rVV10": [-5.3, -4.8, -4.4], "optB88-vdW": [-5.0, -4.6, -4.2], "RPBE": [-10.1, -8.8, -7.8], "range": [5.1, 4.3, 3.6], "range_without_RPBE": [0.3, 0.3, 0.2]}}}, "in_rev-vdW-DF2": {"apart": {"NH3*": "N to 1 Al", "H*": "H to 2 Al and 1 Ti", "NH2*": "N to 2 Al"}, "along_the_path": {"before": {"eV_against_the_top_on_the_structures_mesh": -1.16, "parting_N1–H3_Å": 1.03, "bonded": "N to 1 Al"}, "top": {"eV_against_the_top_on_the_structures_mesh": 0.0, "parting_N1–H3_Å": 1.57, "bonded": "N to 1 Al"}, "after": {"eV_against_the_top_on_the_structures_mesh": -1.58, "parting_N1–H3_Å": 2.98, "bonded": "N to 2 Al; H to 2 Al and 1 Ti"}}, "at_the_top": {"bonds_to_the_slab_Å": {"N1–Al(s)": [1.92]}, "own_bonds_Å": {"N1–H2": 1.02, "N1–H4": 1.03}, "bader_charge_e": -0.96, "bader_charges_e": {"N1": -1.33, "H2": 0.35, "H3": -0.33, "H4": 0.35}, "work_function_eV": {"clean": 4.3, "with_it": 4.05}, "largest_move_of_a_slab_atom_Å": 0.21, "wavenumbers_cm-1": "1232i 136 176 364 468 512 652 718 908 1484 3333 3450", "structure_Å": "N1 0.00 0.00 1.68; H2 -0.87 0.17 2.18; H3 -0.02 1.13 0.58; H4 0.79 0.13 2.32; Al(s) 0.03 -1.22 0.20"}}, "notes": ["No barrier was sought between the gas and its adsorbed state."], "run_times": ["a search for a fragment's poses with the learned potential PET-MAD (88 atoms): 188 s on 16 vCPUs (Intel Xeon).", "a search for a step's saddles with the learned potential PET-MAD (88 atoms): 853 s on 16 vCPUs (AMD EPYC).", "rev-vdW-DF2 search for a saddle and its ends in our DFT code, with the learned potential PET-MAD choosing the steps, 2 runs (88 atoms): 400 to 655 s each on 16 vCPUs (AMD EPYC).", "rev-vdW-DF2 relaxation of a slab in our DFT code (84 atoms): 22 s on 16 vCPUs (AMD EPYC).", "rev-vdW-DF2 single point on a slab in our DFT code, with a search for lower electronic states, 3 runs (84 to 88 atoms): 16 to 228 s each on 16 vCPUs (AMD EPYC).", "r²SCAN+rVV10 single point on a slab in our DFT code, with a search for lower electronic states, 2 runs (84 to 88 atoms): 87 to 116 s each on 16 vCPUs (AMD EPYC).", "optB88-vdW single point on a slab in our DFT code, with a search for lower electronic states, 2 runs (84 to 88 atoms): 23 to 59 s each on 16 vCPUs (AMD EPYC, Intel Xeon).", "RPBE single point on a slab in our DFT code, with a search for lower electronic states, 2 runs (84 to 88 atoms): 21 to 33 s each on 16 vCPUs (AMD EPYC).", "searches for saddles and their ends with a learned potential, and not DFT (88 atoms): 25 s on one shared H100.", "rev-vdW-DF2 force constants of an adsorbate by finite differences in our DFT code (88 atoms): 635 s on 16 vCPUs (Intel Xeon)."]}